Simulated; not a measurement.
{"formula": "Ba6Ga5O", "space_group": "R-3c", "property": "electric field gradients and quadrupole couplings", "method": {"name": "r²SCAN", "program": "dft", "known_error": "In our tests on 74 crystals, none a known magnet or with a U, 83 quadrupole couplings lay typically 10% from the measured ones, but small ones can be far off, and in four salts with nearly degenerate d orbitals Fe's Mössbauer splittings were mostly 1.6 to 3 times too large."}, "notes": ["The gradients are for atoms at rest. Vzz is the tensor's principal value of largest size. A coupling is the size of eQVzz/h, for the isotope's tabulated quadrupole moment Q (Stone, IAEA, INDC(NDS)-0833, 2021). A site's number counts its element's sites in the structure's order.", "The gradients are those of the magnetic state, whose order, uneven filling of the orbitals or slight distortion can give a site a gradient or an asymmetry that the structure's symmetry forbids. Where it makes a site's atoms differ, the largest is given. An NQR line leaves out the hyperfine field of that order, which would split it."], "caution": "Some of these results are doubtful; see the notes after them.", "values": {"sites": {"Ba": {"Vzz_1e21_V_per_m2": -6.04, "asymmetry": 0.46, "isotope": "137Ba", "quadrupole_coupling_size_MHz": 34.5, "highest_NQR_line_MHz": 17.8}, "Ga1": {"Vzz_1e21_V_per_m2": -3.85, "asymmetry": 0.0, "Vzz_axis": "along c", "isotope": "69Ga", "quadrupole_coupling_size_MHz": 15.9, "highest_NQR_line_MHz": 7.95}, "Ga2": {"Vzz_1e21_V_per_m2": 1.33, "asymmetry": 0.74, "Vzz_axis": "at 37° to its shortest bond (to Ga)", "isotope": "69Ga", "quadrupole_coupling_size_MHz": 5.49, "highest_NQR_line_MHz": 2.99}, "O": {"Vzz_1e21_V_per_m2": 0.63, "asymmetry": 0.0, "isotope": "17O", "quadrupole_coupling_size_MHz": 0.389, "highest_NQR_line_MHz": 0.117}}}, "structure": {"cell": {"a": 7.883, "c": 41.599}, "sites": [["Ba", "36f", 0.0068, 0.4371, 0.2035], ["Ga", "12c", 0, 0, 0.1969], ["Ga", "18e", 0.7999, 0, 0.25], ["O", "6b", 0, 0, 0]], "relaxed_in": "r²SCAN", "starting_structure": "a guess, made by putting other elements into another crystal's structure, and relaxing or resizing it with learned potentials"}, "ground_state": {"method": "r²SCAN", "program": "dft", "energy_above_hull_meV_per_atom": 0, "magnetic_order": "ferromagnetic", "kind_of_order_is_decided_in_this_method": false}, "notes_on_the_results": {"notes": ["By Löwdin's projections, Ga1's p orbital along the axis of Vzz holds 0.79 electrons, and the two across it 0.70 each on average; Ga2's p orbital along the axis of Vzz holds 0.69 electrons, and the two across it 0.75 each on average. These counts move charge from anions to cations, so they compare only between sites with like neighbours, and to about 0.03 electron. In our tests an imbalance of under 0.2 electron followed the gradient poorly.", "At Ba and O, a coarser mesh of k-points may change the gradient by up to a quarter, or by 0.04 × 10²¹ V/m² where it is small.", "The remaining notes are on the crystal's structure and ground state.", "The magnetic order is undecided, since no order with opposed spins was tried. DFT often gives a metal weak moments that the real one lacks, so this one's may not be real."]}, "run_times": {"this_property": ["r²SCAN single point with electric field gradients, 2 runs (24 atoms, spin-polarised): 94 s (196 k-points) and 2.2 min (256 k-points) on 16 vCPUs (AMD EPYC).", "r²SCAN single point (24 atoms, 196 k-points, spin-polarised): 1.9 min on 16 vCPUs (AMD EPYC).", "Together these used 91 vCPU-minutes."]}}